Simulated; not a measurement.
{"formula": "ErPt3Al5", "space_group": "Pnma", "property": "electric field gradients and quadrupole couplings", "method": {"name": "r²SCAN", "program": "our DFT code", "known_error": "These runs use's own PAW data, which differ from the ground state's."}, "notes": ["The gradients are for atoms at rest. Vzz is the tensor's principal value of largest size. A coupling is the size of eQVzz/h, for the isotope's tabulated quadrupole moment Q (Stone, IAEA, INDC(NDS)-0833, 2021). A site's number counts its element's sites in the structure's order.", "Spin–orbit coupling is left out, which can move the gradients at and beside Pt. In our tests it moved some heavy elements' by next to nothing, and Bi's in Bi₂Se₃ by over half.", "In our tests on five metals of lanthanides with 4f in the core, each relaxed in both codes, our DFT code's and VASP's gradients at atoms other than the lanthanide and Pt differed by up to a quarter, and small ones and their asymmetries by more.", "Any hyperfine field from the 4f moments of Er is left out.", "The remaining notes are on the crystal's structure and ground state.", "Er is calculated as trivalent, with its 4f electrons held in the core, so their moment and levels are left out. Its PAW file is pslibrary's, regenerated with an added f projector that was set by agreement with VASP.", "The ground state's values with spin–orbit coupling are our DFT code's without it, plus the changes that VASP finds in r²SCAN, since our DFT code can't add it with our PAW files that hold 4f electrons in the core."], "caution": "Some of these results are doubtful; see the notes after them.", "structure": {"cell": {"a": 20.379, "b": 4.064, "c": 7.33}, "sites": [["Er", "4c", 0.1389, 0.25, 0.1175], ["Pt", "4c", 0.2429, 0.25, 0.6355], ["Pt", "4c", 0.4143, 0.25, 0.9182], ["Pt", "4c", 0.4257, 0.25, 0.3427], ["Al", "4c", 0.0161, 0.25, 0.3841], ["Al", "4c", 0.1195, 0.25, 0.6478], ["Al", "4c", 0.291, 0.25, 0.9452], ["Al", "4c", 0.2987, 0.25, 0.3271], ["Al", "4c", 0.4923, 0.25, 0.6309]], "relaxed_in": "r²SCAN", "starting_structure": "a measured one from the Crystallography Open Database"}, "values": {"sites": {"Er": {"Vzz_1e21_V_per_m2": null}, "Pt1": {"Vzz_1e21_V_per_m2": 19.0, "asymmetry": 0.07, "Vzz_axis": "at 30° to its shortest bond (to Al)"}, "Pt2": {"Vzz_1e21_V_per_m2": -8.06, "asymmetry": 0.58, "Vzz_axis": "towards a neighbouring Al"}, "Pt3": {"Vzz_1e21_V_per_m2": 10.2, "asymmetry": 0.5, "Vzz_axis": "at 55° to its shortest bond (to Al)"}, "Al1": {"Vzz_1e21_V_per_m2": 1.63, "asymmetry": 0.55, "isotope": "27Al", "quadrupole_coupling_size_MHz": 5.77, "highest_NQR_line_MHz": 1.64}, "Al2": {"Vzz_1e21_V_per_m2": 0.96, "asymmetry": 0.84, "isotope": "27Al", "quadrupole_coupling_size_MHz": 3.39, "highest_NQR_line_MHz": 0.919}, "Al3": {"Vzz_1e21_V_per_m2": -0.94, "asymmetry": 0.07, "isotope": "27Al", "quadrupole_coupling_size_MHz": 3.34, "highest_NQR_line_MHz": 1.0}, "Al4": {"Vzz_1e21_V_per_m2": -0.51, "asymmetry": 0.32, "isotope": "27Al", "quadrupole_coupling_size_MHz": 1.82, "highest_NQR_line_MHz": 0.535}, "Al5": {"Vzz_1e21_V_per_m2": -0.64, "asymmetry": 0.87, "isotope": "27Al", "quadrupole_coupling_size_MHz": 2.28, "highest_NQR_line_MHz": 0.616}}}, "ground_state": {"method": "r²SCAN", "program": "our DFT code", "energy_above_hull_meV_per_atom": 0, "magnetic_order_without_4f_moments": "none"}, "notes_on_the_results": {"notes": ["In 10²¹ V/m², Vzz comes out as −11.6 (asymmetry 0.10) at Er. That isn't given as a value, since the 4f electrons are frozen as a round shell, which leaves out their own gradient.", "At Pt3, a coarser mesh of k-points changes the gradient by 6%.", "By Löwdin's projections in our DFT code, Pt1's d orbitals hold 9.04 electrons, and dxy + dx²−y² − (dxz + dyz)/2 − dz² is −0.05, with z along the axis of Vzz; Pt2's d orbitals hold 9.03 electrons, and dxy + dx²−y² − (dxz + dyz)/2 − dz² is +0.01, with z along the axis of Vzz; Pt3's d orbitals hold 9.02 electrons, and dxy + dx²−y² − (dxz + dyz)/2 − dz² is −0.01, with z along the axis of Vzz. These counts move charge from anions to cations, so they compare only between sites with like neighbours, and to about 0.03 electron. A positive imbalance makes Vzz more positive, but uneven p orbitals, which aren't counted, often outweigh it.", "The gradient at Pt1, Pt2 and Pt3 is what is left of large parts that cancel.", "At Al1, Al2, Al3, Al4 and Al5, a coarser mesh of k-points may change the gradient by up to a quarter, or by 0.04 × 10²¹ V/m² where it is small.", "We haven't compared a gradient at Pt1, Pt2 and Pt3 with measurement, so the known error doesn't cover it.", "Where the asymmetry is near 1, Vzz's sign and axis say little."]}, "run_times": {"this_property": ["Our DFT code, r²SCAN single point with electric field gradients (36 atoms, 180 k-points): 2.8 min on 4 vCPUs (Intel Xeon).", "Our DFT code, r²SCAN single point with electric field gradients on a coarser k-mesh as a check (36 atoms, 100 k-points): 2.8 min on 4 vCPUs (Intel Xeon).", "Our DFT code, r²SCAN single point (36 atoms, 160 k-points): 54 s on 16 vCPUs (AMD EPYC).", "Together these used 37 vCPU-minutes."]}}